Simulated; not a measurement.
{"material": "amorphous SiO₂/largely crystalline HfO₂ with an oxide layer of 75% Al and 25% Ag", "family": "dipole layers between amorphous silica and largely crystalline hafnia", "design": {"dopant": "Al", "codopant": "Ag", "share": 25}, "added_cations_1e14_per_cm2": {"Ag": 1.81, "Al": 5.44}, "method": "Learned potentials made this structure. NEP89 quenched the two films, and PET-MAD relaxed them, and then, with every mass set to 25 u, melted the middle of the stack at 5000 K, held it at 3200 K for 4.5 ps, cooled it to 1400 K in 9 ps and then to 100 K, and relaxed it. r²SCAN at 500 eV (PAW, Γ point, dipole correction) then relaxed it for up to 12 steps, towards 0.12 eV/Å. Atoms tagged 0 stayed where the potentials put them, and those tagged 2 moved as one body. The undoped stacks' and crystalline oxides' values were calculated beforehand in the DFT code, with the same PAW files. A threshold shift is the vacuum step of a blank, which is the same stack with a layer of HfO₂, less this stack's.", "check_against_measurements": "This method missed its check: for six elements, differences between mean shifts were 0.32 V off, where 0.25 was allowed and predicting no change gives 0.44. That supports a large change's direction, and not its size. The other quantities are unchecked. No measured shift was compared for Ag. Measured with Al alone, in other stacks: +40 mV for each 10¹⁴/cm² (Suarez-Segovia et al., IEEE Electron Device Letters), and +0.12 V for 0.56 nm of its oxide (Zheng et al., IEEE Transactions on Electron Devices, 2022).", "limits": "There is no silicon channel, gate metal or fixed charge, and the layer was put at the interface by hand. The potentials have no explicit long-range electrostatics. PET-MAD's energies favour large dipoles more than r²SCAN's do, so it probably exaggerates differences between layers. The slab's free faces can set its gap. The melt's height is fixed by an assumed volume for each oxide, which the added thickness mostly repeats.", "note": "This is one small glass. Its step scatters from glass to glass by 0.6 to 1.2 V, depending on the layer, so only the mean of many is a prediction. A state's shares are as the DFT code divides it among the atoms, and another division would give other shares.", "zero_of_the_shifts": "The blank only adds HfO₂ to HfO₂, which should shift nothing, yet its vacuum step lies 0.26 ± 0.05 V from that of the stack with no layer, for an unknown cause. So the zero of these shifts is unsure by about that much, and those from the blank were mostly more negative than the measured ones.", "threshold_shift_of_all_cells_V": {"mean": -0.353, "standard_error": 0.078, "cells": 125, "mean_from_the_stack_with_no_layer": -0.095}, "r2SCAN": {"vacuum_step_hafnia_less_silica_eV": -2.201, "slab_gap_eV": 3.19, "highest_filled_state_shares": {"O": 0.5, "Si": 0.0, "Hf": 0.03, "Al": 0.0, "Ag": 0.47}, "lowest_empty_state_shares": {"O": 0.49, "Si": 0.0, "Hf": 0.34, "Al": 0.02, "Ag": 0.14}, "threshold_shift_V": 0.52, "largest_force_left_eV_per_angstrom": 0.095, "dopants": {"Ag": {"effective_coordination_number": 4.23, "oxygen_bond_angstrom": 2.391, "share_of_its_oxygens_on_Si": 0.22, "share_of_its_oxygens_on_Hf": 0.78}, "Al": {"effective_coordination_number": 4.07, "oxygen_bond_angstrom": 1.789, "share_of_its_oxygens_on_Si": 0.52, "share_of_its_oxygens_on_Hf": 0.57}}, "Si_O_Si_bridges": 40, "oxygens_on_one_Si": 16, "O_O_bonds": 0}, "structure_from_the_learned_potentials": {"cell_angstrom": [10.5, 10.5, 29.0], "elements": "O O Si O O Si O Si Si O O O Si O O O O O O O O O O Si O O O O O Si Si O Si Si O O O O Si O O O O Si Si O Si Si Si O O Si Si O Si O O O Si O O O Si O Si O O Si O O O Si O O Hf O O O Hf O Hf O O O O O O Hf O O Hf O O O O O Hf O Hf O Hf O Hf O Hf Hf O Hf Hf Hf O Hf O O Hf O O Hf O Hf O Hf O O O O O O O O Hf Hf O Hf O O O O Hf O Hf O O O Al O O Al O Al O O Ag O Al O O Al O Ag Al O", "tags": "101110010000011110111100011001100101111000100010100000101101001000011010121221211211122112111121122211222212222121212122112212211112111222211212111111111111111111", "positions_angstrom": [[6.461, 6.545, 11.139], [4.267, 9.809, 8.991], [1.058, 0.781, 11.688], [1.483, 5.404, 14.505], [4.096, 5.604, 13.959], [1.011, 0.326, 6.944], [6.202, 9.382, 7.07], [9.032, 9.754, 11.973], [4.406, 6.244, 7.412], [1.91, 1.123, 5.842], [3.037, 5.492, 7.803], [6.726, 3.792, 5.383], [10.164, 8.204, 6.831], [1.027, 6.555, 10.262], [8.79, 10.216, 13.483], [1.473, 7.546, 12.654], [7.934, 2.554, 11.992], [7.624, 4.59, 7.801], [2.448, 8.684, 10.383], [5.151, 1.825, 13.229], [10.435, 1.905, 11.285], [2.247, 0.689, 10.549], [8.337, 10.475, 8.061], [10.288, 6.881, 9.372], [7.386, 8.302, 9.109], [2.253, 4.062, 9.652], [8.068, 8.469, 11.791], [5.408, 3.419, 7.664], [9.9, 5.67, 8.366], [2.06, 7.367, 11.199], [8.494, 6.344, 15.473], [10.489, 1.35, 7.649], [3.357, 1.663, 6.369], [3.042, 4.705, 10.932], [8.288, 2.269, 6.729], [2.406, 4.182, 12.342], [4.61, 4.294, 10.999], [1.838, 1.164, 13.044], [7.646, 7.53, 10.543], [9.252, 4.658, 5.879], [2.946, 2.609, 7.65], [0.332, 9.541, 6.218], [1.85, 7.968, 15.375], [2.288, 4.052, 7.978], [7.985, 3.82, 6.41], [8.599, 2.178, 9.365], [8.843, 1.815, 10.917], [4.647, 9.438, 7.45], [2.722, 10.013, 9.54], [0.233, 6.815, 6.196], [1.908, 10.267, 8.168], [6.268, 4.406, 8.654], [8.918, 1.454, 7.967], [4.84, 5.424, 6.046], [2.758, 4.696, 13.849], [10.433, 8.205, 8.445], [3.281, 6.313, 11.084], [6.83, 4.16, 10.143], [7.622, 9.087, 7.724], [9.017, 6.736, 10.349], [4.16, 0.255, 6.596], [5.475, 5.844, 8.621], [3.188, 8.827, 15.602], [4.175, 7.852, 7.202], [10.364, 5.351, 6.834], [8.543, 8.26, 6.671], [1.026, 4.237, 6.977], [6.049, 4.977, 11.311], [6.378, 4.505, 12.901], [4.233, 2.712, 5.452], [8.378, 0.266, 10.92], [5.255, 3.833, 6.068], [0.287, 4.266, 20.016], [6.624, 0.853, 23.557], [6.532, 2.78, 19.358], [6.627, 4.353, 23.567], [1.373, 0.851, 23.558], [8.214, 9.991, 18.526], [2.668, 9.594, 23.189], [0.128, 8.079, 19.979], [6.708, 6.083, 19.46], [9.394, 2.601, 21.798], [5.783, 0.845, 19.832], [5.004, 2.613, 18.103], [9.511, 0.701, 16.069], [9.066, 7.853, 23.61], [6.672, 6.1, 21.605], [4.206, 0.63, 17.949], [5.514, 4.433, 19.952], [6.669, 9.603, 21.6], [4.165, 7.603, 18.018], [0.152, 0.865, 19.864], [5.355, 9.456, 18.069], [5.387, 7.702, 19.959], [6.673, 2.609, 21.603], [10.223, 2.82, 18.113], [7.932, 0.369, 15.03], [1.421, 6.097, 21.605], [2.671, 2.597, 23.191], [6.625, 7.854, 23.559], [6.662, 9.387, 19.551], [7.622, 2.286, 17.597], [7.92, 9.6, 23.184], [4.141, 9.596, 21.798], [0.007, 0.851, 22.084], [7.921, 2.599, 23.188], [6.72, 9.542, 15.676], [7.921, 6.1, 23.19], [2.67, 6.095, 23.193], [0.006, 7.85, 22.084], [3.814, 7.847, 23.616], [3.489, 1.36, 14.139], [3.819, 4.345, 23.617], [3.066, 3.4, 14.827], [5.255, 7.847, 22.088], [10.068, 6.064, 18.021], [4.143, 6.097, 21.805], [9.492, 0.906, 17.962], [1.372, 7.847, 23.56], [0.01, 4.35, 22.088], [2.694, 0.803, 19.236], [1.512, 9.515, 19.454], [9.065, 0.847, 23.609], [9.392, 9.601, 21.792], [2.388, 3.338, 18.04], [3.813, 0.842, 23.611], [1.423, 2.607, 21.604], [2.789, 8.042, 19.378], [8.458, 4.803, 16.016], [7.965, 4.446, 19.155], [3.874, 3.701, 16.774], [5.26, 4.349, 22.092], [5.765, 4.174, 15.813], [1.321, 2.556, 19.465], [3.053, 9.444, 17.156], [4.146, 2.6, 21.804], [1.419, 9.598, 21.602], [9.069, 4.348, 23.611], [5.255, 0.847, 22.086], [7.962, 7.674, 19.586], [9.494, 7.98, 18.303], [1.376, 4.35, 23.566], [6.099, 6.82, 17.672], [9.393, 6.1, 21.801], [9.671, 4.471, 18.642], [7.392, 2.334, 14.734], [0.213, 9.605, 17.889], [6.412, 7.884, 16.133], [4.527, 7.861, 15.924], [5.722, 5.324, 14.419], [3.825, 1.526, 16.214], [6.895, 6.593, 14.862], [2.292, 5.698, 19.544], [3.64, 5.656, 17.523], [6.657, 2.684, 13.121], [0.16, 9.867, 11.738], [9.697, 6.779, 14.532], [0.911, 7.043, 14.202], [8.306, 7.552, 16.595], [1.387, 5.626, 16.792], [7.379, 3.414, 16.161], [3.541, 9.912, 14.493]]}, "structure_after_r2SCAN": {"cell_angstrom": [10.5, 10.5, 29.0], "elements": "O O Si O O Si O Si Si O O O Si O O O O O O O O O O Si O O O O O Si Si O Si Si O O O O Si O O O O Si Si O Si Si Si O O Si Si O Si O O O Si O O O Si O Si O O Si O O O Si O O Hf O O O Hf O Hf O O O O O O Hf O O Hf O O O O O Hf O Hf O Hf O Hf O Hf Hf O Hf Hf Hf O Hf O O Hf O O Hf O Hf O Hf O O O O O O O O Hf Hf O Hf O O O O Hf O Hf O O O Al O O Al O Al O O Ag O Al O O Al O Ag Al O", "tags": "101110010000011110111100011001100101111000100010100000101101001000011010121221211211122112111121122211222212222121212122112212211112111222211212111111111111111111", "positions_angstrom": [[6.461, 6.582, 11.133], [4.267, 9.809, 8.991], [1.072, 0.836, 11.672], [1.499, 5.532, 14.549], [4.102, 5.712, 13.944], [1.011, 0.326, 6.944], [6.202, 9.382, 7.07], [9.069, 9.77, 11.965], [4.406, 6.244, 7.412], [1.91, 1.123, 5.842], [3.037, 5.492, 7.803], [6.726, 3.792, 5.383], [10.164, 8.204, 6.831], [1.029, 6.57, 10.264], [8.826, 10.225, 13.479], [1.508, 7.581, 12.636], [7.93, 2.555, 12.001], [7.624, 4.59, 7.801], [2.435, 8.719, 10.372], [5.146, 1.931, 13.261], [10.437, 1.944, 11.267], [2.267, 0.729, 10.541], [8.337, 10.475, 8.061], [10.288, 6.881, 9.372], [7.386, 8.302, 9.109], [2.265, 4.07, 9.658], [8.121, 8.478, 11.778], [5.408, 3.419, 7.664], [9.9, 5.67, 8.366], [2.071, 7.397, 11.173], [8.494, 6.463, 15.459], [10.489, 1.35, 7.649], [3.357, 1.663, 6.369], [3.038, 4.751, 10.926], [8.288, 2.269, 6.729], [2.371, 4.302, 12.351], [4.599, 4.323, 11.045], [1.83, 1.267, 13.027], [7.664, 7.543, 10.537], [9.252, 4.658, 5.879], [2.946, 2.609, 7.65], [0.332, 9.541, 6.218], [1.845, 8.111, 15.343], [2.288, 4.052, 7.978], [7.985, 3.82, 6.41], [8.599, 2.178, 9.365], [8.845, 1.833, 10.916], [4.647, 9.438, 7.45], [2.729, 10.041, 9.534], [0.233, 6.815, 6.196], [1.908, 10.267, 8.168], [6.268, 4.406, 8.654], [8.918, 1.454, 7.967], [4.84, 5.424, 6.046], [2.749, 4.824, 13.85], [10.433, 8.205, 8.445], [3.301, 6.359, 11.03], [6.807, 4.169, 10.154], [7.622, 9.087, 7.724], [9.014, 6.719, 10.342], [4.16, 0.255, 6.596], [5.475, 5.844, 8.621], [3.187, 8.965, 15.575], [4.175, 7.852, 7.202], [10.364, 5.351, 6.834], [8.543, 8.26, 6.671], [1.026, 4.237, 6.977], [6.038, 5.021, 11.305], [6.393, 4.578, 12.899], [4.233, 2.712, 5.452], [8.395, 0.28, 10.928], [5.255, 3.833, 6.068], [0.248, 4.413, 19.998], [6.606, 1.008, 23.538], [6.512, 2.927, 19.336], [6.609, 4.508, 23.547], [1.354, 1.006, 23.538], [8.209, 10.166, 18.541], [2.65, 9.749, 23.169], [0.1, 8.239, 19.966], [6.693, 6.228, 19.441], [9.376, 2.756, 21.778], [5.758, 0.999, 19.836], [5.023, 2.744, 18.059], [9.5, 0.812, 16.038], [9.047, 8.008, 23.59], [6.654, 6.255, 21.586], [4.17, 0.779, 17.933], [5.495, 4.58, 19.929], [6.651, 9.758, 21.58], [4.163, 7.762, 17.996], [0.121, 1.02, 19.847], [5.347, 9.627, 18.046], [5.364, 7.855, 19.933], [6.655, 2.765, 21.584], [10.233, 2.972, 18.074], [7.949, 0.47, 14.971], [1.402, 6.252, 21.586], [2.653, 2.752, 23.172], [6.606, 8.009, 23.539], [6.642, 9.546, 19.528], [7.634, 2.431, 17.595], [7.902, 9.755, 23.164], [4.122, 9.751, 21.778], [-0.012, 1.006, 22.064], [7.903, 2.754, 23.168], [6.749, 9.664, 15.669], [7.903, 6.255, 23.171], [2.651, 6.25, 23.173], [-0.012, 8.005, 22.065], [3.796, 8.002, 23.596], [3.468, 1.488, 14.134], [3.801, 4.5, 23.598], [3.062, 3.525, 14.819], [5.237, 8.002, 22.068], [10.052, 6.224, 18.015], [4.125, 6.253, 21.785], [9.487, 1.052, 17.922], [1.354, 8.002, 23.541], [-0.009, 4.506, 22.068], [2.661, 0.944, 19.222], [1.49, 9.661, 19.435], [9.047, 1.003, 23.589], [9.374, 9.756, 21.772], [2.434, 3.496, 18.081], [3.795, 0.997, 23.591], [1.405, 2.762, 21.585], [2.764, 8.189, 19.342], [8.462, 4.924, 16.012], [7.95, 4.603, 19.123], [3.875, 3.843, 16.751], [5.242, 4.505, 22.072], [5.775, 4.293, 15.802], [1.302, 2.709, 19.447], [3.046, 9.593, 17.122], [4.127, 2.755, 21.784], [1.401, 9.753, 21.582], [9.05, 4.503, 23.592], [5.236, 1.003, 22.066], [7.935, 7.825, 19.558], [9.47, 8.137, 18.289], [1.358, 4.505, 23.546], [6.096, 6.975, 17.65], [9.375, 6.255, 21.782], [9.659, 4.617, 18.604], [7.395, 2.439, 14.732], [0.204, 9.746, 17.866], [6.41, 8.005, 16.1], [4.529, 8.01, 15.903], [5.729, 5.424, 14.394], [3.776, 1.668, 16.21], [6.899, 6.7, 14.839], [2.333, 5.814, 19.567], [3.66, 5.807, 17.497], [6.659, 2.767, 13.117], [0.194, 9.912, 11.734], [9.699, 6.901, 14.52], [0.913, 7.15, 14.186], [8.3, 7.673, 16.576], [1.43, 5.944, 16.842], [7.388, 3.527, 16.145], [3.555, 10.046, 14.472]]}, "run_times": ["melt and quench of 2 cells with the learned potential PET-MAD, 64 runs (162 atoms): 2,179 to 6,500 s each on 4 vCPUs (AMD EPYC, Intel Xeon).", "r²SCAN relaxation, 127 runs (162 atoms): 92 to 948 s each on 16 vCPUs (AMD EPYC, Intel Xeon).", "HSE06 single point, 4 runs (162 atoms): 328 to 1,134 s each on 16 vCPUs (AMD EPYC, Intel Xeon)."]}